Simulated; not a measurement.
{"formula": "Pd15Ga4Bi", "space_group": "P4/mmm", "property": "orbital make-up of the electronic states", "method": {"name": "r²SCAN, with Löwdin's projections of the states", "program": "our DFT code", "known_error": "In our tests on 61 crystals, our DFT code and VASP agreed within 0.05 eV on a centre and 1 point on a share nine times in ten, but another choice of orbitals often changes a share by 10 to 60% of itself, and typically moves a centre by 0.1 eV, or by 0.3 for an early metal's d and 0.7 for a metal's p."}, "notes": ["Our DFT code projects the states on free atoms' orbitals, made orthogonal by Löwdin's method, and our own script averages over energy, so counts and shares are approximate.", "A shell's centre is the mean energy of the middle 80% of its filled states, over all its element's atoms, and its marks are the means around their 10% and 90% points. Its count includes its share of the bonds, so a formally empty shell has one too.", "Energies are from the Fermi level, and states are counted down to −12 eV, or −17 for Ga 4s, Ga 4p, Bi 6s and Bi 6p. A shell may have gaps between its marks, so its centre is a mean and needn't be a level. Weight in a distant band can pull a mark far out, and the centre too.", "Densities of states are of both spins, and are converged to about 5%, except beside narrow peaks and in dips. Those at the Fermi level are averaged over about 0.1 eV, so beside a steep edge they take in its tail.", "The rest of the states lies in shells that aren't named, such as most elements' outer s, or in no orbital, as between the atoms. Most metals' empty p shells aren't projected on, so their neighbours' counts and shares take in part of that weight.", "These states are calculated without spin–orbit coupling, which would split Bi 6p."], "structure": {"cell": {"a": 3.955, "c": 19.39}, "sites": [["Pd", "1a", 0, 0, 0], ["Pd", "2e", 0, 0.5, 0.5], ["Pd", "2g", 0, 0, 0.2073], ["Pd", "2g", 0, 0, 0.4028], ["Pd", "4i", 0, 0.5, 0.1103], ["Pd", "4i", 0, 0.5, 0.3055], ["Ga", "2h", 0.5, 0.5, 0.21], ["Ga", "2h", 0.5, 0.5, 0.4028], ["Bi", "1c", 0.5, 0.5, 0]], "relaxed_in": "r²SCAN", "starting_structure": "a calculated one from the Alexandria database"}, "values": {"filled_shells": {"Pd 4d": {"electrons_per_atom": 9.3, "centre_eV": -2.69, "lower_mark_eV": -4.6, "upper_mark_eV": -0.8}, "Ga 4s": {"electrons_per_atom": 1.2, "centre_eV": -6.44, "lower_mark_eV": -8.3, "upper_mark_eV": -0.6}, "Ga 4p": {"electrons_per_atom": 1.9, "centre_eV": -3.82, "lower_mark_eV": -5.7, "upper_mark_eV": -1.3}, "Bi 6s": {"electrons_per_atom": 1.7, "centre_eV": -11.2, "lower_mark_eV": -12.7, "upper_mark_eV": -2.0}, "Bi 6p": {"electrons_per_atom": 2.9, "centre_eV": -4.66, "lower_mark_eV": -6.1, "upper_mark_eV": -1.5}}, "states_at_the_fermi_level_per_eV_per_atom": 0.66, "mean_states_per_eV_per_atom_in_ranges_from_the_fermi_level": {"−1.5 to 0 eV": 1.24, "−0.3 to 0 eV": 0.95, "0 to 0.3 eV": 0.46, "0 to 1.5 eV": 0.3}, "shares_at_the_fermi_level_percent": {"Pd 4d": 77, "Ga 4s": 6, "Ga 4p": 5, "Bi 6p": 2, "the rest": 10}, "states_at_the_fermi_level_per_eV_per_atom_of_its_element": {"Pd 4d": 0.68, "Ga 4s": 0.2, "Ga 4p": 0.17, "Bi 6s": 0.028, "Bi 6p": 0.23}}, "ground_state": {"method": "r²SCAN", "program": "our DFT code", "energy_above_hull_meV_per_atom": 48, "magnetic_order": "none"}, "notes_on_the_results": {"notes": ["Within 1.5 eV of the Fermi level the density of states, per eV and atom and averaged over about 0.1 eV, is highest (2.14) at the lower end of that range. Within 1.5 eV of the Fermi level it is lowest (0.12) at +0.55 eV."]}, "run_times": {"this_property": ["Our DFT code, r²SCAN single point with density of states (20 atoms, 243 k-points, 1,156-point k-mesh for the density of states): 80 s on 16 vCPUs (Intel Xeon)."]}}